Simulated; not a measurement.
{"formula": "Hf4FeN2", "space_group": "Cmcm", "property": "magnetic ground state among collinear orders", "method": {"name": "r²SCAN", "program": "dft", "known_error": "On metals of V to Ni other than oxides and halides in our tests, it told rightly whether a magnet has a net moment or is an antiferromagnet in 82 of 96, made strong magnets' net moments 14% too large on average, and gave moments to 13 of 22 that have no magnetic order. Its competing phases and elements may have used any of our builds. Put on one zero, their energies agreed within 0.13 meV per atom in nine of ten, but about one magnetic run in fifty ended in another state."}, "notes": ["The moments are spins alone, and a site's is that within a sphere whose radius is about 0.4 of its atom's shortest bond.", "A label such as Hf2 counts that element's sites, in the structure's order.", "The values with spin–orbit coupling rest on a further run, with no atom moved and the spins started along c. All the others leave it out.", "Plain r²SCAN's moments in the antiferromagnetic metals that we tested were about right where the measured ones are large, but 1 to 2 μB too high where those are about 2 μB or less. Plain r²SCAN also gives moments, small or large, to many metals that have no magnetic order."], "caution": "Some of these results are doubtful; see the notes after them.", "structure": {"cell": {"a": 3.241, "b": 10.899, "c": 11.458}, "sites": [["Hf", "4a", 0, 0, 0], ["Hf", "4c", 0, 0.4315, 0.25], ["Hf", "8f", 0, 0.2707, 0.6135], ["Fe", "4c", 0, 0.1097, 0.25], ["N", "8f", 0, 0.3665, 0.0574]], "relaxed_in": "r²SCAN", "starting_structure": "a calculated one from the Alexandria database"}, "values": {"magnetic_order": "antiferromagnetic", "kind_of_order_is_decided_in_this_method": false, "net_moment_μB_per_formula_unit": 0.0, "site_moments_μB": {"Hf2": [0.07, -0.07], "Hf3": [0.07, -0.07], "Fe": [1.31, -1.31]}, "with_spin_orbit": {"sizes_of_spin_moments_μB": {"Fe": 1.34}}, "without_it_on_the_same_k_points": {"sizes_of_spin_moments_μB": {"Fe": 1.34}}, "list_of_orders": [{"order": "the ground state's order (spins opposed in none of the Fe–Fe pairs at 3.24 Å, all at 5.69 Å and all at 6.21 Å)", "energy_meV_per_magnetic_atom": -2.9}, {"order": "parallel spins", "energy_meV_per_magnetic_atom": 0}, {"order": "spins opposed in none of the Fe–Fe pairs at 3.24 Å, all at 5.69 Å and half at 6.21 Å", "energy_meV_per_magnetic_atom": 4.7}, {"order": "spins opposed in none of the Fe–Fe pairs at 3.24 Å, none at 5.69 Å and half at 6.21 Å", "energy_meV_per_magnetic_atom": 4.8}, {"order": "spins opposed in all of the Fe–Fe pairs at 3.24 Å, half at 5.69 Å and all at 6.21 Å", "energy_meV_per_magnetic_atom": 26}]}, "ground_state": {"method": "r²SCAN", "program": "dft", "energy_above_hull_meV_per_atom": 29}, "notes_on_the_results": {"notes": ["By their coarse meshes of k-points, the list's energies can be several meV off.", "The magnetic order is undecided, since the lowest states are too close to rank with confidence. One of them has a net moment of 0.8 μB per formula unit, and the values are for another. Spins are parallel out to 3.24 Å, and opposed in all of the Fe–Fe pairs at 5.69 Å and in all at 6.21 Å. The spins form (010) layers 2.4 to 3.1 Å apart, two up and two down.", "This is the lowest state found from 17 collinear starts. The list's distances and energies, per Fe, are from rougher runs with fewer k-points, on the structure relaxed from parallel spins. With the two compared states relaxed and with the full k-points, this state lies 2.7 meV per Fe below parallel spins. The list leaves out further states, from +8.7 up."]}}